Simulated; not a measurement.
{"formula": "PtAu2Zn6", "space_group": "Fmmm", "property": "relaxed structure and formation energy", "method": {"name": "r²SCAN", "program": "dft", "known_error": "On alloys and other crystals with few anions or none in our tests, it missed measured formation enthalpies by 0.05 eV per atom and volumes by 1.5% on average. Its competing phases and elements may have used any of our builds. Put on one zero, their energies agreed within 0.13 meV per atom in nine of ten, but about one magnetic run in fifty ended in another state."}, "notes": ["A learned potential took the relaxation's first steps, and DFT finished it. No distortion of lower symmetry was looked for, except any that an order of spins or orbitals brings, so the crystal may be unstable against one.", "The values with spin–orbit coupling rest on a further run, with no atom moved. All the others leave it out.", "The hull is built from a list of measured and predicted phases of these elements, in the same method. Most of those were relaxed by a learned potential and then loosely by DFT, which in a few left the potential's cell as it was.", "In our tests the cohesive energies of 22 transition metals missed by 0.4 eV per atom on average, and a compound carries its elements' errors in proportion.", "The states at the Fermi level are averaged over about 0.1 eV.", "A label such as Zn1 counts that element's sites, in the structure's order.", "The formation energy is relative to fcc Pt, fcc Au and hcp Zn.", "Our list of phases has no other structure of this formula, so none was compared."], "values": {"formation_energy_eV_per_atom": -0.266, "energy_above_hull_meV_per_atom": 47, "cohesive_energy_eV_per_atom": 2.64, "band_gap_eV": 0.0, "states_at_fermi_level_per_eV_per_atom": 0.24, "unenhanced_sommerfeld_coefficient_mJ_per_K2_per_mol_of_atoms": 0.56, "density_g_per_cm3": 12.24, "volume_Å3_per_atom": 14.8, "magnetic_order": "none", "formation_energy_with_spin_orbit_eV_per_atom": -0.264, "band_gap_with_spin_orbit_eV": 0.0, "states_at_fermi_level_with_spin_orbit_per_eV_per_atom": 0.24, "dimensions_of_bonding": 3, "is_polar": false, "nearest_neighbours_Å": {"Zn–Zn": 2.65, "Au–Zn": 2.67, "Pt–Zn": 2.69}, "neighbours": {"Pt": "10 Zn (4 at 2.69, 4 at 2.71 and 2 at 2.74 Å)", "Au": "10 Zn at 2.67 to 2.79 Å", "Zn1": "5 Zn (2 at 2.65, 2 at 2.67 and 1 at 2.87 Å), 2 Au at 2.67 Å and 3 Pt (2 at 2.71 and 1 at 2.74 Å)", "Zn2": "5 Zn at 2.67 to 2.79 Å, 1 Pt at 2.69 Å and 4 Au (2 at 2.69, 1 at 2.74 and 1 at 2.79 Å)"}, "shortest_distances_of_other_pairs_Å": {"Pt–Au": 3.22, "Au–Au": 3.33}, "lowest_mixture_of_other_formulas": [{"formula": "Au2Zn3", "space_group": "Cmcm", "share_of_atoms": 0.556, "formation_energy_eV_per_atom": -0.211, "structure_is_from": "Alexandria"}, {"formula": "PtZn3", "space_group": "I4/mmm", "share_of_atoms": 0.444, "formation_energy_eV_per_atom": -0.441, "structure_is_from": "the Materials Project"}], "energy_above_that_mixture_meV_per_atom": 47}, "structure": {"cell": {"a": 4.606, "b": 8.355, "c": 13.842}, "sites": [["Pt", "4a", 0, 0, 0], ["Au", "8i", 0, 0, 0.3371], ["Zn", "8h", 0, 0.3281, 0], ["Zn", "16m", 0, 0.1667, 0.1662]], "relaxed_in": "r²SCAN", "before_relaxation": {"source": "a calculated one from the Alexandria database", "space_group": "Fmmm", "cell": {"a": 4.632, "b": 8.434, "c": 14.23}, "sites": [["Pt", "4a", 0, 0, 0], ["Au", "8i", 0, 0, 0.336], ["Zn", "8h", 0, 0.3309, 0], ["Zn", "16m", 0, 0.1664, 0.1652]]}}, "notes_on_the_results": {"notes": ["No lower state came from starting with parallel spins."]}, "run_times": {"relaxation_and_ground_state": ["The learned potential PET-MAD, first guess at the structure, which DFT may not use (9 atoms): 13 s on 4 vCPUs (AMD EPYC).", "r²SCAN single point, 5 runs (9 atoms): from 10 s (75 k-points, spin-polarised) to 23 s (648 k-points) on 4 vCPUs (AMD EPYC), summing to 75 s.", "r²SCAN relaxation, 2 runs (9 atoms): 14 s (320 k-points, 7 steps) and 21 s (648 k-points, 8 steps) on 16 vCPUs (AMD EPYC).", "r²SCAN single point with band energies (9 atoms, 324 k-points, bands at 259 k-points): 14 s on 16 vCPUs (AMD EPYC).", "r²SCAN single point with density of states (9 atoms, 192 k-points, 1,536-point k-mesh for the density of states): 13 s on 16 vCPUs (AMD EPYC).", "r²SCAN+SOC single point with density of states (9 atoms, 192 k-points, 1,536-point k-mesh for the density of states): 29 s on 16 vCPUs (AMD EPYC).", "Together these used 30 vCPU-minutes."]}}